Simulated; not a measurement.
{"title": "A matched pair for the selective deposition of Ru: Ru(EtCp)₂, with iPrOH as the inhibitor, on TiN(100) and on Si₃N₄", "precursor": "Ru(EtCp)₂ [bis(ethylcyclopentadienyl)ruthenium]", "inhibitor": "iPrOH [isopropanol]", "co-reactant": "H₂ [hydrogen]", "series": ["Selective deposition: Ru(EtCp)₂ [bis(ethylcyclopentadienyl)ruthenium], after each inhibitor, on two surfaces. The first is bare TiN(100), and the second is amorphous Si₃N₄ with 4.3 NH₂ and 4.3 NH per nm²"], "method": "Plane-wave PAW DFT, on periodic slabs. Learned potentials quenched any glass and proposed the poses and paths, and r²SCAN+rVV10 refined the lowest, so it gives the structures, bond lengths and charges. The other functionals' energies are single points on those structures, with hybrids only where the slab has a gap. A lower pose or path may exist, and only a few sorts of first reaction were searched. On a layer those were up to three sorts at what is left of the surface, and one attack on the inhibitor.", "known_errors": "Such calculations failed our test of whether they predict a measured selectivity. A kinetic rule, which we fixed beforehand, turned their energies into a call of growth on one surface, on the other, or with no selectivity. It was right for 22 of 50 published cases (44%), where always saying “no selectivity” is right for 25. Of the 25 selective cases it got 6 and had 3 backwards, and it called 9 of the other 25 selective. Where all the functionals agreed it was right for 19 of 38. On 24 further cases it got 11, as does that same guess. This tests the slabs, the energies and that rule together, and says nothing of any one energy's accuracy. The simpler comparisons of rates that are given here weren't tested themselves, and neither they nor the methods' agreement should be read as a forecast of whether or where a film grows. Each surface is one small, ideal patch, which is taken to stay as it is. A rate is that of the most reactive site that was found, however scarce, so a face with few such sites can seem as reactive as one with many. Steps, grain boundaries, dirt, later reactions, the precursor's decomposition in the gas and the growth of nuclei are left out, so a ratio of first steps' rates isn't a film's selectivity. This method's transition states missed our check against measurements: r²SCAN+rVV10 put 18 of 19, mostly of small molecules on silicon and metals, lower against the gas than experiments do, and was off by 0.38 eV on average (76% of their mean size, or 3.7 decades in a rate at 250 °C), and rev-vdW-DF2 by 0.30 eV (59%). A second check judged r²SCAN+rVV10's mean errors by pass marks that we fixed beforehand. Its measurements are mostly of small molecules, and its desorptions mostly of weakly bound ones, near 200 K. The 55 free-energy barriers to desorption from metals were 22% off, mostly too high, which passes, but is no better than guessing one value for all (rev-vdW-DF2 was 30% off, mostly too low, and misses). Without Au and Ag r²SCAN+rVV10's error is 32%, which would miss. The 31 on bare oxides and graphite were 18% off, which passes (rev-vdW-DF2 was 29% off, and misses). The 20 prefactors of desorption were 1.5 decades off, mostly too high, which only just passes, but is no better than guessing one value for all. The 16 free-energy barriers to a first reaction on metals were 26% off, mostly too low, which misses (rev-vdW-DF2 was 26% off, mostly too low, and misses). The 14 free-energy barriers to a layer's decomposition on metals were 51% off, mostly too high, which misses, and is no better than guessing one value for all (rev-vdW-DF2 was 50% off, and misses). The worst was four times too high, in a perfect layer that left its fragments no free site, and 3 more layers gave no value. The 10 chances that a precursor reacts at a collision were 4.2 decades off, too high in 8, which misses, and is no better than guessing one value for all (rev-vdW-DF2 was 4.0 decades off, too high in 8, and misses). About half of those references are our estimates from the dose that saturates a face, whereas the calculation is for its best site. The 12 chances that H₂ or CH₄ reacts at a collision with a metal were 1.6 decades off, too high in 12, which passes (rev-vdW-DF2 was 1.0 decades off, too high in 10, and passes). The 43 full layers' densities were 27% off, which misses. On metals the outcome was right for 42 of 43 molecules that react on heating, and 18 of 27 that leave whole, which misses. Another 5 of its slowest cases hadn't ended. No rate was checked for a precursor of Mo, Ru or Hf, on a native oxide, or for any precursor on a layer. The Si₃N₄ slab isn't in its lowest form. The values here count from the slab as it was prepared, unless they say otherwise.", "definitions": "Energies are electronic ones, in eV, with no zero-point term. A binding energy, a top and a reaction energy count from the surface and the molecule apart, and are negative where they lie lower. A reaction's top is its highest saddle, or what stands in for one, and its products may lie higher still. Its barrier is that top above the whole molecule's bound state, as it's given. No barrier was searched between that state and the gas or a path's start, so the desorption barrier is taken as the binding's size. A reaction's values are those of the site where its path was followed, and its product may lie lower at another. A table of the fastest reaction's rates takes each method's own fastest at each temperature. But on a layer each reaction's way in from the gas was followed too, and gives the top where it's the harder step. A layer's loss counts from the intact layer, with any co-reactant apart. It's that of one of the better-held molecules, so a weaker one may go sooner, and the last ones later. A method that has no value for it is given r²SCAN+rVV10's in the fates. Those and the uptakes are a freshly dosed layer's, before any co-reactant. A star marks what is bound to the surface, and ·H a molecule or ligand that has taken up a hydrogen.", "rates": {"about": "Rates are by transition-state theory, from each named method's energies on r²SCAN+rVV10's structures, with a value for each temperature. The spread is the range of the methods' logarithms. rev-vdW-DF2 and optB88-vdW are close kin, so their agreement shows little. Gases are ideal, with their translation, rigid rotation, symmetry number and spin. Calculated vibrations are r²SCAN+rVV10's harmonic ones, of the whole molecule and of the surface's light atoms that it engages. A small imaginary one counts as real, and any under 50 cm⁻¹ is raised to that. Estimated vibrations come from a rule of ours, which turns a gas's rigid motions into soft vibrations and is fitted to calculated ones, so their prefactors are only typical ones. On 919 calculated states, most of them outside that fit, it misses the free energy's thermal part by 12% on average (about 13-fold in a rate at 280 °C), and by far more with bulky ligands, so it's shifted to match a like calculated state where there is one. For a bulky precursor that is bonded or reacting on an insulator's layer, that shift instead comes from fits of ours to how tightly its structure is held, made on about 4,000 calculated states. With each face left out in turn, they miss those states' thermal part by 5% on average (about threefold in a rate at 250 °C). They're less sure in the most crowded states, and at a top that is no saddle. On a conductor's layer the same fits are used, and are less sure, since they were made on insulators. They're corrected there by half of their mean miss on the clean face, for that precursor or else for others. Every site is taken to cover 0.2 nm², to match the calculated one, to ignore its neighbours and to trap each molecule that strikes it while it's empty. Desorption follows from that by detailed balance. “At once” marks a constant over kT/h, about 10¹³ s⁻¹, where this theory fails and no spread is given. A reaction's rate is how fast an unreacted site is converted for good, if that were its only reaction. A product can fall back until its by-product leaves, or until a further step uses it up, which is assumed to take a second. Only the time that a site spends unreacted is counted, so a rate can exceed that step's. A layer's group that leaves as a molecule counts as lost only once it's in the gas. An H atom that splits off an arriving molecule on a metal is assumed not to return. The rate includes the wait for a molecule, so it can't exceed the collisions, and methods that all reach that limit may still differ on the barrier. Tunnelling, other conformers and a weakly bound molecule's free gliding are left out, so the spread isn't the whole error. These are single steps on an ideal face, and not rates of growth.", "celsius": [150, 250, 350], "pressures_Pa": {"precursor": 10, "inhibitor": 100, "co-reactant": 100}}, "surfaces": {"TiN(100)": {"is": "bare TiN(100)", "work_function_eV": {"r²SCAN+rVV10": 2.79}}, "Si₃N₄": {"is": "amorphous Si₃N₄ with 4.3 NH₂ and 4.3 NH per nm²", "note": "This is one patch of 1.2 nm² of one glass, whose sites differ from each other and from other patches'. Its top has tetrahedra that share an edge, which may be unusually reactive.", "slab's_band_edges_from_the_vacuum_eV": {"r²SCAN+rVV10": {"highest_filled": -4.53, "lowest_empty": -0.76}, "HSE06-D3(BJ)": {"highest_filled": -5.15, "lowest_empty": -0.75}}}}, "precursor_on_the_clean_surfaces": {"TiN(100)": {"cell": "1.16 nm², 104 atoms before the gas, 3×3 k-points and 510 eV", "doubts": ["Some of these results are doubtful; see the notes after them."], "whole_molecule": {"held_by": "no bond or hydrogen bond, going by distances", "shortest_distances_Å": {"its C to the face's Ti": 2.78}, "bader_charge_of_the_bound_molecule_e": -0.08, "binding_energy_eV": {"r²SCAN+rVV10": -1.09, "rev-vdW-DF2": -0.86, "optB88-vdW": -1.1, "spread": "0.24 eV (22%)"}, "vibrations": "calculated", "desorption": {"log10_prefactor_per_second_at_250_C": 17.9, "log10_rate_constant_per_second": {"r²SCAN+rVV10": [5.9, 8.2, 9.8], "rev-vdW-DF2": [8.6, 10.4, 11.6], "optB88-vdW": [5.8, 8.2, 9.7], "spread": [2.8, 2.2, 1.9]}}}, "fastest_reaction_by_r²SCAN+rVV10_at_250_C": {"equation": "Ru(EtCp)₂ → C₁₄H₁₇Ru* + H*, by C–H scission, on the face's metal atoms", "doubts": ["Some of these results are doubtful; see the notes after them."], "sort": "scission of one of its C–H bonds on the face's metal atoms", "lengths_at_its_top_Å": {"C–H, parting": 2.07}, "bader_charge_of_the_gas's_atoms_at_its_end_e": -1.14, "reaction_energy_eV": {"r²SCAN+rVV10": -0.68, "rev-vdW-DF2": -0.2, "optB88-vdW": -0.58, "spread": "0.48 eV (71%)"}, "vibrations": "calculated", "log10_prefactor_per_second_at_250_C": 13.2, "notes_on_the_results": {"doubts": ["By r²SCAN+rVV10 at 250 °C its H could return within a second, so its rate holds only if that H is carried off.", "On its path the molecule comes near its periodic image, so the values include that contact.", "Its reaction energy is that of a lower form of the product, to which no way was calculated."]}}, "other_reactions": [{"equation": "Ru(EtCp)₂ → C₁₄H₁₇Ru* + H*, by C–H scission, with the H going to the face's N", "doubts": ["Some of these results are doubtful; see the notes after them."], "r²SCAN+rVV10": {"reaction_energy_eV": -0.38}, "notes_on_the_results": {"doubts": ["At 250 °C its product mostly falls back.", "On its path the molecule comes near its periodic image, so the values include that contact."]}}, {"equation": "Ru(EtCp)₂ → Ru(EtCp)* + EtCp*", "r²SCAN+rVV10": {"reaction_energy_eV": -1.98}}], "notes_on_the_results": {"doubts": ["The program warned of the electronic state or energy of the bound molecule (density in vacuum)."]}}, "Si₃N₄": {"cell": "1.16 nm², 105 atoms before the gas, 1×1 k-points and 510 eV", "doubts": ["Some of these results are doubtful; see the notes after them."], "whole_molecule": {"held_by": "no bond or hydrogen bond, going by distances", "shortest_distances_Å": {"its H to the face's Si": 2.65}, "bader_charge_of_the_bound_molecule_e": -0.01, "binding_energy_eV": {"r²SCAN+rVV10": -0.91, "rev-vdW-DF2": -0.8, "optB88-vdW": -1.08, "HSE06-D3(BJ)": -1.05, "ωB97M-V": -1.04, "spread": "0.28 eV (31%)"}, "vibrations": "calculated", "desorption": {"log10_prefactor_per_second_at_250_C": 17.6, "log10_rate_constant_per_second": {"r²SCAN+rVV10": [8.0, 9.8, 11.0], "rev-vdW-DF2": [9.3, 10.9, 12.0], "optB88-vdW": [6.0, 8.2, 9.7], "HSE06-D3(BJ)": [6.3, 8.5, 9.9], "ωB97M-V": [6.5, 8.6, 10.0], "spread": [3.3, 2.7, 2.3]}}}, "fastest_reaction_by_r²SCAN+rVV10_at_250_C": {"equation": "N–H* + Ru(EtCp)₂ → N–Ru(EtCp)* + EtCpH", "doubts": ["Some of these results are doubtful; see the notes after them."], "sort": "exchange of its EtCp with the face's N–H", "lengths_at_its_top_Å": {"N–H, parting": 1.43, "H–C, forming": 1.29, "Ru–N, forming": 2.11}, "reaction_energy_with_the_by_product_in_the_gas_eV": {"r²SCAN+rVV10": 1.74, "rev-vdW-DF2": 1.67, "optB88-vdW": 1.47, "HSE06-D3(BJ)": 1.69, "ωB97M-V": 1.82, "spread": "0.35 eV (20%)"}, "desorption_barrier_of_the_by_product_eV": {"r²SCAN+rVV10": 0.66, "rev-vdW-DF2": 0.56, "optB88-vdW": 0.74, "HSE06-D3(BJ)": 0.54, "ωB97M-V": 0.48, "spread": "0.26 eV (39%)"}, "vibrations": "calculated", "log10_prefactor_per_second_at_250_C": 12.3, "notes_on_the_results": {"doubts": ["A stretch of its way has no located saddle, and a higher one may lie there.", "A path with a saddle 0.18 eV lower was passed over, for its poorer product or its other stages."]}}, "notes_on_the_results": {"doubts": ["The bound molecule comes within 2.7 Å of its periodic image, so its energy includes that contact."]}}}, "inhibitor_on_the_clean_surfaces": {"TiN(100)": {"cell": "1.16 nm², 104 atoms before the gas, 3×3 k-points and 540 eV", "doubts": ["Some of these results are doubtful; see the notes after them."], "whole_molecule": {"held_by": "1 bond between its O and the face's Ti and 1 hydrogen bond between its H and the face's N", "shortest_distances_Å": {"its O to the face's Ti": 2.26, "its H to the face's N": 2.25}, "bader_charge_of_the_bound_molecule_e": -0.03, "binding_energy_eV": {"r²SCAN+rVV10": -0.95, "rev-vdW-DF2": -0.82, "optB88-vdW": -0.92, "spread": "0.13 eV (14%)"}, "vibrations": "calculated", "desorption": {"log10_prefactor_per_second_at_250_C": 16.8, "log10_rate_constant_per_second": {"r²SCAN+rVV10": [6.8, 8.7, 10.0], "rev-vdW-DF2": [8.3, 9.9, 11.0], "optB88-vdW": [7.1, 8.9, 10.2], "spread": [1.5, 1.2, 1.0]}}}, "fastest_reaction_by_r²SCAN+rVV10_at_250_C": {"equation": "iPrOH → OiPr* + H*, by O–H scission, with the H going to the face's N", "doubts": ["Some of these results are doubtful; see the notes after them."], "sort": "scission of its O–H bond at the face's N", "lengths_at_its_top_Å": {"O–H, parting": 1.27, "H–N, forming": 1.26}, "bader_charge_of_the_gas's_atoms_at_its_end_e": -0.27, "vibrations": "calculated", "log10_prefactor_per_second_at_250_C": 12.8, "notes_on_the_results": {"doubts": ["By r²SCAN+rVV10 at 250 °C its H could return within a second, so its rate holds only if that H is carried off."]}}, "other_reactions": [{"equation": "iPrOH → C₃H₇O* + H*, by C–H scission, with the H going to the face's N", "notes_on_the_results": {"doubts": ["At 250 °C its product mostly falls back."]}}, {"equation": "iPrOH → C₃H₇O* + H*, by C–H scission, on the face's metal atoms", "doubts": ["Some of these results are doubtful; see the notes after them."], "notes_on_the_results": {"doubts": ["Its reaction energy is that of a lower form of the product, to which no way was calculated."]}}], "notes_on_the_results": {"doubts": ["The program warned of the electronic state or energy of the bound molecule (density in vacuum)."]}}, "Si₃N₄": {"cell": "1.16 nm², 105 atoms before the gas, 1×1 k-points and 540 eV", "whole_molecule": {"held_by": "1 hydrogen bond between its H and the face's N and 2 hydrogen bonds between its O and the face's H", "shortest_distances_Å": {"its H to the face's N": 1.92, "its O to the face's H": 1.97}, "bader_charge_of_the_bound_molecule_e": -0.03, "binding_energy_eV": {"r²SCAN+rVV10": -0.91, "rev-vdW-DF2": -0.84, "optB88-vdW": -0.95, "HSE06-D3(BJ)": -0.92, "ωB97M-V": -0.89, "spread": "0.11 eV (12%)"}, "vibrations": "calculated", "desorption": {"log10_prefactor_per_second_at_250_C": 16.9, "log10_rate_constant_per_second": {"r²SCAN+rVV10": [7.3, 9.1, 10.3], "rev-vdW-DF2": [8.0, 9.7, 10.9], "optB88-vdW": [6.8, 8.7, 10.0], "HSE06-D3(BJ)": [7.2, 9.0, 10.3], "ωB97M-V": [7.5, 9.3, 10.5], "spread": [1.2, 1.0, 0.9]}}}, "fastest_reaction_by_r²SCAN+rVV10_at_250_C": {"equation": "iPrOH → OiPr* + H*, by O–H scission, opening one of the face's Si–N bonds", "sort": "scission of its O–H bond", "lengths_at_its_top_Å": {"O–H, parting": 1.78, "N–Si, parting": 1.91, "H–N, forming": 1.03, "O–Si, forming": 2.4}, "bader_charge_of_the_gas's_atoms_at_its_end_e": -0.5, "vibrations": "calculated", "log10_prefactor_per_second_at_250_C": 11.7}, "other_reactions": [{"equation": "NH₂* + iPrOH → OiPr* + NH₃", "r²SCAN+rVV10": {"reaction_energy_with_the_by_product_in_the_gas_eV": -0.72}}]}}, "inhibitor_layers": {"TiN(100)": {"form": "a layer of C₃H₇O from iPrOH, held by O–Ti bonds (iPrOH → C₃H₇O* + ½ H₂)", "doubts": ["Some of these results are doubtful; see the notes after them."], "molecules_in_the_cell": 9, "molecules_per_nm2": 5.0, "bonds_to_the_face": {"O–Ti": {"for_each_molecule": 1.0, "mean_Å": 1.83}}, "share_of_the_face_hidden_from_above": 0.98, "widest_opening_from_above_Å": 0.6, "widest_opening_with_one_missing_Å": 2.5, "energy_of_adding_the_first_eV": {"r²SCAN+rVV10": -1.5, "rev-vdW-DF2": -1.26, "optB88-vdW": -1.45, "spread": "0.24 eV (16%)"}, "loss_by_heat": {"equation": "C₃H₇O* → C₃H₇* + O*", "doubts": ["Some of these results are doubtful; see the notes after them."], "vibrations": "calculated and estimated", "log10_rate_of_crossing_its_top_per_molecule_per_second": {"r²SCAN+rVV10": [-5.8, -2.1, 0.4], "rev-vdW-DF2": [-6.8, -2.9, -0.2], "optB88-vdW": [-1.8, 0.7]}, "notes_on_the_results": {"doubts": ["By r²SCAN+rVV10 at 250 °C its product mostly falls back, so its rate of crossing is an upper limit on its decomposing by this path.", "In C₃H₇O* → C₃H₇* + O* nothing was followed to the gas. Its products lie where the path ended, which may be far above their lowest places. So the molecule may decompose nearly as fast as it crosses that top."]}}, "loss_by_H₂": {"equation": "C₃H₇O* + H₂ → iPrOH + H*", "note": "In r²SCAN+rVV10 its top is crossed far faster than this, and the rate is set by the escape of what leaves.", "reaction_energy_with_the_by_product_adsorbed_eV": {"r²SCAN+rVV10": 0.64, "rev-vdW-DF2": 0.63, "optB88-vdW": 0.68, "spread": "0.05 eV (8%)"}, "reaction_energy_with_the_by_product_in_the_gas_eV": {"r²SCAN+rVV10": 1.73, "rev-vdW-DF2": 1.49, "optB88-vdW": 1.72, "spread": "0.24 eV (14%)"}, "vibrations": "calculated", "log10_rate_per_molecule_per_second": {"r²SCAN+rVV10": [-12.1, -8.1], "rev-vdW-DF2": [-9.3, -5.8, -3.5], "optB88-vdW": [-12.1, -8.0]}, "notes_on_the_results": {"doubts": ["This is of H₂'s binding. No bound state of the whole molecule was found."]}}, "notes_on_the_results": {"doubts": ["The program warned of the cell with 4 molecules (density in vacuum).", "The program warned of the cell with 5 molecules (density in vacuum).", "The program warned of the cell with 6 molecules (density in vacuum).", "The program warned of the cell with 7 molecules (density in vacuum).", "The program warned of the cell with 8 molecules (density in vacuum).", "The program warned of the cell with 9 molecules (density in vacuum).", "The program warned of the layer with a hole (density in vacuum)."]}}, "Si₃N₄": {"form": "a layer of C₃H₇O and H from iPrOH, held by O–Si bonds, in which each molecule has opened one of the face's own bonds (iPrOH → C₃H₇O* + H*)", "doubts": ["Some of these results are doubtful; see the notes after them."], "molecules_in_the_cell": 2, "molecules_per_nm2": 1.7, "height_Å": 3.8, "bonds_to_the_face": {"O–Si": {"for_each_molecule": 1.0, "mean_Å": 1.65}}, "share_of_the_face_hidden_from_above": 0.41, "widest_opening_from_above_Å": 6.1, "widest_opening_with_one_missing_Å": 8.3, "face's_protons_left_in_the_cell": {"N–H": 17}, "energy_of_adding_the_first_eV": {"r²SCAN+rVV10": -1.88, "rev-vdW-DF2": -1.7, "optB88-vdW": -1.87, "HSE06-D3(BJ)": -1.83, "ωB97M-V": -1.88, "spread": "0.18 eV (10%)"}, "notes_on_the_results": {"doubts": ["By r²SCAN+rVV10 this form wouldn't be taken up in 100 s at 100 Pa and then stay for a second, between 100 and 300 °C, so the layer may not form.", "The layer that we call full hides 41% of the face, not counting the face's own groups, and has an opening 6.1 Å wide. One more molecule can be added, and only our criterion on its energy stops the layer there.", "Its first molecule's energy is -1.88 eV in r²SCAN+rVV10, where the separate calculation of its reactions on the clean face gave -1.16, at another site or in another pose or cell."]}}}, "precursor_on_a_full_layer": {"TiN(100)": {"note": "These take the layer as given, though r²SCAN+rVV10 doesn't show it to stay at 350 °C.", "cell": "1.78 nm², with 259 atoms in the slab and its layer, 2×2 k-points and a cutoff of 540 eV", "not_searched": ["The clean face's reaction Ru(EtCp)₂ → Ru(EtCp)* + EtCp* wasn't searched here.", "The clean face's reaction Ru(EtCp)₂ → C₁₄H₁₇Ru* + H*, by C–H scission, with the H going to the face's N wasn't searched here.", "The products of scission of one of its C–H bonds on the face's metal atoms didn't keep their bonds as DFT relaxed them."], "whole_molecule": {"held_by": "no bond or hydrogen bond, going by distances", "shortest_distances_Å": {"its H to an inhibitor's H": 2.04}, "height_of_its_Ru_above_the_undisturbed_layer's_highest_heavy_atom_Å": 4.0, "bader_charge_of_the_bound_molecule_e": 0.0, "binding_energy_eV": {"r²SCAN+rVV10": -0.63, "rev-vdW-DF2": -0.56, "optB88-vdW": -0.81, "spread": "0.25 eV (40%)"}, "vibrations": "estimated", "desorption": {"log10_rate_constant_per_second": {"r²SCAN+rVV10": [12.0, "at once", "at once"], "rev-vdW-DF2": [12.9, "at once", "at once"], "optB88-vdW": [9.9, 11.5, 12.6], "spread": [3.0, null, null]}}}}, "Si₃N₄": "It wasn't calculated, since this layer isn't shown to stay at any of these temperatures, by any of the methods."}, "precursor_on_a_layer_with_one_molecule_missing": {"TiN(100)": {"note": "These take the layer as given, though r²SCAN+rVV10 doesn't show it to stay at 350 °C.", "cell": "1.78 nm², with 248 atoms in the slab and its layer, 2×2 k-points and a cutoff of 540 eV", "not_searched": ["The clean face's reaction Ru(EtCp)₂ → Ru(EtCp)* + EtCp* wasn't searched here.", "The clean face's reaction Ru(EtCp)₂ → C₁₄H₁₇Ru* + H*, by C–H scission, with the H going to the face's N wasn't searched here."], "whole_molecule": {"held_by": "no bond or hydrogen bond, going by distances", "shortest_distances_Å": {"its C to an inhibitor's H": 2.55}, "height_of_its_Ru_above_the_undisturbed_layer's_highest_heavy_atom_Å": 3.1, "bader_charge_of_the_bound_molecule_e": 0.0, "binding_energy_eV": {"r²SCAN+rVV10": -0.69, "rev-vdW-DF2": -0.68, "optB88-vdW": -0.98, "spread": "0.30 eV (43%)"}, "vibrations": "estimated", "desorption": {"log10_prefactor_per_second_at_250_C": 18.2, "log10_rate_constant_per_second": {"r²SCAN+rVV10": [11.4, 12.7, "at once"], "rev-vdW-DF2": [11.5, 12.8, "at once"], "optB88-vdW": [7.9, 9.9, 11.2], "spread": [3.6, 2.9, null]}}}, "fastest_reaction_by_r²SCAN+rVV10_at_250_C": {"equation": "Ru(EtCp)₂ → C₁₄H₁₇Ru* + H*, by C–H scission, on the face's metal atoms", "doubts": ["Some of these results are doubtful; see the notes after them."], "sort": "scission of one of its C–H bonds on the face's metal atoms", "lengths_at_its_top_Å": {"C–H, parting": 1.74}, "reaction_energy_eV": {"r²SCAN+rVV10": 0.35, "rev-vdW-DF2": 0.76, "optB88-vdW": 0.33, "spread": "0.43 eV (123%)"}, "vibrations": "estimated", "log10_prefactor_per_second_at_250_C": 12.4, "notes_on_the_results": {"doubts": ["By r²SCAN+rVV10 at 250 °C its H could return within a second, so its rate holds only if that H is carried off."]}}}, "Si₃N₄": "It wasn't calculated, since this layer isn't shown to stay at any of these temperatures, by any of the methods."}, "comparison": {"about": "These are calculated steps on ideal slabs, and no forecast of whether or where a film grows, even where the methods agree. A rule that we built on such steps called 22 of 50 published cases of selective deposition rightly (44%), where always saying “no selectivity” gets 25. What follows comes from the same states as the rates above. The precursor's uptake is how often an empty site gains it for at least a second. Where the bound molecule stays that long, every collision is assumed to count, less any that a calculated saddle before that state turns back. Otherwise it's the collisions times the chance of its likeliest reaction that leaves its central atom there. It has a range where a product can fall back or carry that atom off, or where the whole molecule, if it ignored its neighbours, would fill most sites but leaves within a second, as the further step that uses that state up takes a second or no time. Where r²SCAN+rVV10 has a by-product leave within that second, its calculated exit is the further step, and gives no range. By our own criterion the inhibitor stays where a lone molecule takes the layer's form within 100 s at 100 Pa, and then can't return to the gas within a second. A form that loses an H to a metal, or an acidic one to a bare metallic nitride's N or a metal's adsorbed O (whose hop to the metal is assumed), stays instead unless it's over 0.2 eV uphill in free energy, with that H adsorbed or gone as H₂ at 0.1 Pa, and always where we lack the H's energy. The layer is then taken to be complete, unless heat removes one of its molecules, or takes one over the top of a scission on a metal (other than a β hydrogen's), within a second, which may only thin it, and the precursor then has no rate. Nor has it where a form that wouldn't last crosses such a top, or loses one of two fragments other than H, sooner than it returns to the gas. Otherwise, where no form stays the surface is taken to be clean, though a few molecules may still break there, and where only another form does, whose layer wasn't calculated, the precursor has no rate. A layer is full by our own cut-off on what a further molecule gains, and a missing molecule's site is as it was before the inhibitor came. Further bonds, cross-links and reactions of a molecule's leftover ligands are left out, and only a few sorts of loss were searched. A form that has given off a by-product is assumed not to return, though on a hydroxylated oxide it might, by taking a neighbouring OH's proton.", "the_inhibitor's_fate": {"TiN(100)": {"r²SCAN+rVV10": ["stays", "stays", "may decompose"], "rev-vdW-DF2": ["stays", "stays", "stays"], "optB88-vdW": ["stays", "stays", "may decompose"]}, "Si₃N₄": {"r²SCAN+rVV10": ["doesn't stay by the paths that were found", "doesn't stay by the paths that were found", "doesn't stay by the paths that were found"], "rev-vdW-DF2": ["doesn't stay by the paths that were found", "doesn't stay by the paths that were found", "doesn't stay by the paths that were found"], "optB88-vdW": ["doesn't stay by the paths that were found", "doesn't stay by the paths that were found", "doesn't stay by the paths that were found"], "HSE06-D3(BJ)": ["doesn't stay by the paths that were found", "doesn't stay by the paths that were found", "doesn't stay by the paths that were found"], "ωB97M-V": ["doesn't stay by the paths that were found", "doesn't stay by the paths that were found", "doesn't stay by the paths that were found"]}}, "log10_of_the_precursor's_uptake_on_TiN(100)_over_that_on_Si₃N₄": {"without the inhibitor": {"r²SCAN+rVV10": ["16.6 to 21.8", "13.5 to 17.7", "11.4 to 15.0"], "rev-vdW-DF2": ["14.8 to 18.7", "12.1 to 15.2", "10.2 to 12.9"], "optB88-vdW": ["14.2 to 17.1", "11.6 to 13.9", "9.8 to 11.8"], "spread": [4.7, 3.8, 3.2]}}, "at_250_C": {"without the inhibitor": "By r²SCAN+rVV10, on TiN(100) the precursor is taken up by reacting (Ru(EtCp)₂ → C₁₄H₁₇Ru* + H*, by C–H scission, on the face's metal atoms), at about 10^-3 s⁻¹, or at about 10^1 s⁻¹ if the product of another path (Ru(EtCp)₂ → C₁₄H₁₇Ru* + H*, by C–H scission, with the H going to the face's N), which can fall back, is used up at once. On TiN(100) that holds only if the H that it loses doesn't return. On Si₃N₄ the precursor is taken up by reacting (N–H* + Ru(EtCp)₂ → N–Ru(EtCp)* + EtCpH), at under 10^-10 s⁻¹. On Si₃N₄ part of that reaction's way has no calculated top, so the rate may be too high. On Si₃N₄ that reaction may have an easier way than the one that is given, so the rate may be too low. Its calculated uptake is at least tenfold faster on TiN(100) by all 3 methods."}}, "run_times": {"about": "Measured hours of all the calculations that this pair draws on, most of which other records share. A card is a GPU.", "programs": ["dft", "dft", "PET-MAD-S 1.6.0", "dft-python", "simple-dftd3 1.7"], "r²SCAN+rVV10": {"core_hours": 2842.44, "card_hours": 0.33}, "rev-vdW-DF2": {"core_hours": 187.53}, "optB88-vdW": {"core_hours": 243.32}, "HSE06-D3(BJ)": {"core_hours": 4.91, "card_hours": 0.07}, "ωB97M-V": {"core_hours": 11.15, "card_hours": 0.12}, "searches, and other runs": {"core_hours": 949.46, "card_hours": 0.23}}}